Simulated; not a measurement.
{"formula": "La6ZnGa3", "space_group": "P2_1/m", "property": "plasma frequency and Fermi velocity", "method": {"name": "r²SCAN", "program": "The DFT code and BoltzTraP2 26.3.1", "known_error": "In our tests on 28 metals, its plasma frequencies missed the measured ones by 13% in the median and were mostly too high, most of all in the magnets Fe and FeSn, at 1.7 and 2.6 times the measured."}, "notes": ["BoltzTraP2 interpolated the bands from 741 irreducible k-points. The sums over the Fermi surface are at 300 K, without spin–orbit coupling. The plasma frequency is Drude's, unscreened. All electrons are taken to have one mean free path λ, which isn't calculated. Correlations that make electrons heavier are left out."], "values": {"plasma_frequency_eV": 1.52, "rms_fermi_velocity_1e5_m_per_s": 1.79, "resistivity_times_mean_free_path_1e-16_ohm_m2": 41.4, "lowest_plasma_frequency_eV": 1.43, "highest_plasma_frequency_eV": 1.6, "resistivity_times_mean_free_path_along_best_axis_1e-16_ohm_m2": 38.2, "resistivity_times_mean_free_path_along_worst_axis_1e-16_ohm_m2": 44.5}, "structure": {"cell": {"a": 9.547, "b": 5.249, "c": 11.786, "beta": 106.32}, "sites": [["La", "2e", 0.021, 0.25, 0.4059], ["La", "2e", 0.2475, 0.25, 0.9953], ["La", "2e", 0.3836, 0.25, 0.3547], ["La", "2e", 0.3947, 0.25, 0.6178], ["La", "2e", 0.6549, 0.25, 0.1718], ["La", "2e", 0.8514, 0.25, 0.8238], ["Zn", "2e", 0.5494, 0.25, 0.8855], ["Ga", "2e", 0.1316, 0.25, 0.7189], ["Ga", "2e", 0.7279, 0.25, 0.5328], ["Ga", "2e", 0.9656, 0.25, 0.1155]], "relaxed_in": "r²SCAN", "starting_structure": "a calculated one from the Alexandria database"}, "ground_state": {"method": "r²SCAN", "program": "dft", "energy_above_hull_meV_per_atom": 59, "magnetic_order": "none"}, "notes_on_the_results": {"notes": ["The plasma frequency is 1.60 eV along b, 1.53 normal to the bc plane and 1.43 along c, with a root mean square of 1.52. On their own k-mesh, these sums have 0.78 states per eV and atom at the Fermi level.", "The resistivity times λ is 38.2 × 10⁻¹⁶ Ω m² along b, 41.8 at 5° from the normal to the bc plane and 44.5 at 5° from c, with a harmonic mean of 41.4."]}, "run_times": {"this_property": ["r²SCAN single point with band energies, 7 runs (20 atoms, 84 k-points): from 26 s (bands at 44 k-points) to 2.9 min (bands at 741 k-points) on 16 vCPUs, summing to 8.4 min.", "BoltzTraP2, band interpolation and Boltzmann transport, 4 runs (20 atoms, 13 bands): from 2 s (44 irreducible k-points) to 4 s (741 irreducible k-points) on 4 vCPUs (Intel Xeon), summing to 11 s.", "Together these used 2.2 vCPU-hours."]}}